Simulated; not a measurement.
{"formula": "MnNi4Pd", "space_group": "F-43m", "property": "Bader charges", "method": {"name": "r²SCAN, with Bader's analysis of the density", "program": "our DFT code", "known_error": "In our tests on over 100 crystals, our DFT code's and VASP's mean charges of an element differed by 0.01 e in the median, and by about 0.3 e at most, in perchlorates, where our DFT code's match a calculation with all the electrons."}, "notes": ["A Bader charge is not an oxidation state: in a salt it's usually smaller, and in an alloy it also counts how the atoms share the space.", "Our own script averages the atoms' charges, and gives any maximum of the density on a bond between two like atoms of a non-metal or metalloid to those atoms.", "Electrons between the atoms, as in an electride, count as an atom's unless the density has a maximum there.", "The remaining notes are on the crystal's structure and ground state.", "r²SCAN can give a metal moments that are too large, or that the real one lacks, and can choose the wrong order."], "structure": {"cell": {"a": 6.611}, "sites": [["Mn", "4a", 0, 0, 0], ["Ni", "16e", 0.6246, 0.6246, 0.6246], ["Pd", "4c", 0.25, 0.25, 0.25]], "relaxed_in": "r²SCAN", "starting_structure": "a calculated one from the Alexandria database"}, "values": {"mean_charges_e": {"Mn": 0.89, "Ni": -0.13, "Pd": -0.37}, "mean_basin_volumes_Å3": {"Mn": 11.0, "Ni": 11.2, "Pd": 16.2}}, "ground_state": {"method": "r²SCAN", "program": "our DFT code", "energy_above_hull_meV_per_atom": 105, "magnetic_order": "ferromagnetic"}, "run_times": {"this_property": ["Our DFT code, r²SCAN single point with Bader charges (6 atoms, 11×11×11 k-mesh, spin-polarised): 32 s on 4 vCPUs (AMD EPYC)."]}}